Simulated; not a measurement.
{"formula": "KAg2PS4", "space_group": "I-42m", "property": "dielectric response", "method": {"name": "r²SCAN perturbation theory, at 0 K", "program": "dft", "known_error": "In our tests against measurements, in r²SCAN, electronic permittivities over 5, in transition metals' compounds, were typically 16% too high (12 crystals), and static ones under 20 in those compounds were 13% off (10, mostly measured at room temperature)."}, "notes": ["The indices and the reflectance, at normal incidence, hold well below the gap and above the vibrations, and the polarisability is by Clausius and Mossotti's relation. A single permittivity is a mean over directions, and the single index and the reflectance follow from the mean electronic permittivity. The principal indices are listed lowest first, and the birefringence is their spread.", "Tensors have x along a and y in the plane of a and b, and a Born tensor is that of the atom at its site's listed position, with a row for each direction of the field.", "The listed frequencies are harmonic, at Γ and transverse, with each degenerate set given once. Stability away from Γ wasn't calculated.", "The static permittivity is for a cell that keeps its shape, so it leaves out any part from a piezoelectric strain.", "The remaining notes are on the crystal's structure and ground state.", "r²SCAN puts Cu's and Ag's filled d levels too high, so such a compound's gap is typically 0.6 to 1.1 eV too narrow, and can close."], "structure": {"cell": {"a": 6.632, "c": 8.247}, "sites": [["K", "2a", 0, 0, 0], ["Ag", "4d", 0, 0.5, 0.25], ["P", "2b", 0, 0, 0.5], ["S", "8i", 0.1813, 0.1813, 0.3601]], "relaxed_in": "r²SCAN", "starting_structure": "a measured one from the Crystallography Open Database"}, "values": {"static_permittivity": 9.36, "electronic_permittivity": 5.35, "ionic_permittivity": 4.01, "refractive_index": 2.31, "principal_refractive_indices": [2.214, 2.362, 2.362], "birefringence": 0.148, "reflectance_below_the_gap": 0.157, "electronic_polarisability_Å3_per_formula_unit": 25.6, "static_permittivity_tensor": [[8.97, 0, 0], [0, 8.97, 0], [0, 0, 10.1]], "electronic_permittivity_tensor": [[5.58, 0, 0], [0, 5.58, 0], [0, 0, 4.9]], "born_charges_e": [{"site": "K", "mean": 1.25, "tensor": [[1.23, 0, 0], [0, 1.23, 0], [0, 0, 1.29]]}, {"site": "Ag", "mean": 1.14, "tensor": [[1.28, -0.03, 0], [0.03, 1.28, 0], [0, 0, 0.86]]}, {"site": "P", "mean": 3.0, "tensor": [[2.73, 0, 0], [0, 2.73, 0], [0, 0, 3.55]]}, {"site": "S", "mean": -1.63, "tensor": [[-1.63, -0.44, 0.45], [-0.44, -1.63, 0.45], [0.59, 0.59, -1.64]]}], "infrared_active_frequencies_cm-1": [41, 62, 79, 116, 140, 162, 263, 288, 497, 522], "permittivity_that_each_adds": [0.61, 0.72, 0.01, 0.72, 1.16, 0.05, 0.04, 0.1, 0.26, 0.34], "other_optical_frequencies_cm-1": [22, 186, 212, 261, 414], "highest_polar_longitudinal_frequency_cm-1": 546}, "ground_state": {"method": "r²SCAN", "program": "dft", "energy_above_hull_meV_per_atom": 0, "magnetic_order": "none"}, "notes_on_the_results": {"notes": ["Of the 4.01 that the ions add to the mean permittivity, 1.16 comes from the vibration at 140 cm⁻¹ (kinetic energy 55% K and 31% S), 0.72 from that at 116 cm⁻¹ (72% K and 22% S) and 0.72 from that at 62 cm⁻¹ (47% Ag, 31% S and 18% K). The lowest vibration that adds 0.1 or more is at 41 cm⁻¹ (48% S, 26% K and 24% Ag), and adds 0.61. The polar vibrations' mean frequency, weighted by what each adds and taken over inverse squares, is 77 cm⁻¹.", "The lowest optical vibration's kinetic energy is 100% Ag, and the highest one's 60% P and 40% S."]}, "run_times": {"this_property": ["r²SCAN DFPT Γ-point phonons, permittivity and Born charges with their ground state (8 atoms, 5×5×5 k-mesh, further k-points of its own for the field's response): 24 s on 16 vCPUs (AMD EPYC)."]}}